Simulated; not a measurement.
{"title": "A matched pair for the selective deposition of SiO₂: Si(NCO)₄, with SiMe₃(NMe₂) as the inhibitor, on Cu(111) and on SiO₂", "precursor": "Si(NCO)₄ [tetrakis(isocyanato)silane]", "inhibitor": "SiMe₃(NMe₂) [(dimethylamino)trimethylsilane]", "co-reactant": "H₂O [water]", "series": ["Selective deposition: Si(NCO)₄ [tetrakis(isocyanato)silane], after SiMe₃(NMe₂) [(dimethylamino)trimethylsilane], on two surfaces. The first is each member in turn, and the second is amorphous SiO₂ with 4.1 OH per nm²", "Selective deposition: each precursor, after SiMe₃(NMe₂) [(dimethylamino)trimethylsilane], on two surfaces. The first is bare Cu(111), and the second is amorphous SiO₂ with 4.1 OH per nm²"], "method": "Plane-wave PAW DFT, on periodic slabs. Learned potentials quenched any glass and proposed the poses and paths, and r²SCAN+rVV10 refined the lowest, so it gives the structures, bond lengths and charges. The other functionals' energies are single points on those structures, with hybrids only where the slab has a gap. A lower pose or path may exist, and only a few sorts of first reaction were searched. On a layer those were up to three sorts at what is left of the surface, and one attack on the inhibitor.", "known_errors": "Such calculations failed our test of whether they predict a measured selectivity. A kinetic rule, which we fixed beforehand, turned their energies into a call of growth on one surface, on the other, or with no selectivity. It was right for 22 of 50 published cases (44%), where always saying “no selectivity” is right for 25. Of the 25 selective cases it got 6 and had 3 backwards, and it called 9 of the other 25 selective. Where all the functionals agreed it was right for 19 of 38. On 24 further cases it got 11, as does that same guess. This tests the slabs, the energies and that rule together, and says nothing of any one energy's accuracy. The simpler comparisons of rates that are given here weren't tested themselves, and neither they nor the methods' agreement should be read as a forecast of whether or where a film grows. Each surface is one small, ideal patch, which is taken to stay as it is. A rate is that of the most reactive site that was found, however scarce, so a face with few such sites can seem as reactive as one with many. Steps, grain boundaries, dirt, later reactions, the precursor's decomposition in the gas and the growth of nuclei are left out, so a ratio of first steps' rates isn't a film's selectivity. This method's transition states missed our check against measurements: r²SCAN+rVV10 put 18 of 19, mostly of small molecules on silicon and metals, lower against the gas than experiments do, and was off by 0.38 eV on average (76% of their mean size, or 3.7 decades in a rate at 250 °C), and rev-vdW-DF2 by 0.30 eV (59%). A second check judged r²SCAN+rVV10's mean errors by pass marks that we fixed beforehand. Its measurements are mostly of small molecules, and its desorptions mostly of weakly bound ones, near 200 K. The 55 free-energy barriers to desorption from metals were 22% off, mostly too high, which passes, but is no better than guessing one value for all (rev-vdW-DF2 was 30% off, mostly too low, and misses). Without Au and Ag r²SCAN+rVV10's error is 32%, which would miss. The 31 on bare oxides and graphite were 18% off, which passes (rev-vdW-DF2 was 29% off, and misses). The 20 prefactors of desorption were 1.5 decades off, mostly too high, which only just passes, but is no better than guessing one value for all. The 16 free-energy barriers to a first reaction on metals were 26% off, mostly too low, which misses (rev-vdW-DF2 was 26% off, mostly too low, and misses). The 14 free-energy barriers to a layer's decomposition on metals were 51% off, mostly too high, which misses, and is no better than guessing one value for all (rev-vdW-DF2 was 50% off, and misses). The worst was four times too high, in a perfect layer that left its fragments no free site, and 3 more layers gave no value. The 10 chances that a precursor reacts at a collision were 4.2 decades off, too high in 8, which misses, and is no better than guessing one value for all (rev-vdW-DF2 was 4.0 decades off, too high in 8, and misses). About half of those references are our estimates from the dose that saturates a face, whereas the calculation is for its best site. The 12 chances that H₂ or CH₄ reacts at a collision with a metal were 1.6 decades off, too high in 12, which passes (rev-vdW-DF2 was 1.0 decades off, too high in 10, and passes). The 43 full layers' densities were 27% off, which misses. On metals the outcome was right for 42 of 43 molecules that react on heating, and 18 of 27 that leave whole, which misses. Another 5 of its slowest cases hadn't ended. No rate was checked for a precursor of Mo, Ru or Hf, on a native oxide, or for any precursor on a layer. The SiO₂ slab isn't in its lowest form. The values here count from the slab as it was prepared, unless they say otherwise.", "definitions": "Energies are electronic ones, in eV, with no zero-point term. A binding energy, a top and a reaction energy count from the surface and the molecule apart, and are negative where they lie lower. A reaction's top is its highest saddle, or what stands in for one, and its products may lie higher still. Its barrier is that top above the whole molecule's bound state, as it's given. No barrier was searched between that state and the gas or a path's start, so the desorption barrier is taken as the binding's size. A reaction's values are those of the site where its path was followed, and its product may lie lower at another. A table of the fastest reaction's rates takes each method's own fastest at each temperature. But on a layer each reaction's way in from the gas was followed too, and gives the top where it's the harder step. A layer's loss counts from the intact layer, with any co-reactant apart. It's that of one of the better-held molecules, so a weaker one may go sooner, and the last ones later. A method that has no value for it is given r²SCAN+rVV10's in the fates. Those and the uptakes are a freshly dosed layer's, before any co-reactant. A star marks what is bound to the surface, and ·H a molecule or ligand that has taken up a hydrogen.", "rates": {"about": "Rates are by transition-state theory, from each named method's energies on r²SCAN+rVV10's structures, with a value for each temperature. The spread is the range of the methods' logarithms. rev-vdW-DF2 and optB88-vdW are close kin, so their agreement shows little. Gases are ideal, with their translation, rigid rotation, symmetry number and spin. Calculated vibrations are r²SCAN+rVV10's harmonic ones, of the whole molecule and of the surface's light atoms that it engages. A small imaginary one counts as real, and any under 50 cm⁻¹ is raised to that. Estimated vibrations come from a rule of ours, which turns a gas's rigid motions into soft vibrations and is fitted to calculated ones, so their prefactors are only typical ones. On 919 calculated states, most of them outside that fit, it misses the free energy's thermal part by 12% on average (about 13-fold in a rate at 280 °C), and by far more with bulky ligands, so it's shifted to match a like calculated state where there is one. For a bulky precursor that is bonded or reacting on an insulator's layer, that shift instead comes from fits of ours to how tightly its structure is held, made on about 4,000 calculated states. With each face left out in turn, they miss those states' thermal part by 5% on average (about threefold in a rate at 250 °C). They're less sure in the most crowded states, and at a top that is no saddle. Every site is taken to cover 0.2 nm², to match the calculated one, to ignore its neighbours and to trap each molecule that strikes it while it's empty. Desorption follows from that by detailed balance. “At once” marks a constant over kT/h, about 10¹³ s⁻¹, where this theory fails and no spread is given. A reaction's rate is how fast an unreacted site is converted for good, if that were its only reaction. A product can fall back until its by-product leaves, or until a further step uses it up, which is assumed to take a second. Only the time that a site spends unreacted is counted, so a rate can exceed that step's. A layer's group that leaves as a molecule counts as lost only once it's in the gas. An H atom that splits off an arriving molecule on a metal is assumed not to return. The rate includes the wait for a molecule, so it can't exceed the collisions, and methods that all reach that limit may still differ on the barrier. Tunnelling, other conformers and a weakly bound molecule's free gliding are left out, so the spread isn't the whole error. These are single steps on an ideal face, and not rates of growth.", "celsius": [150, 250, 350], "pressures_Pa": {"precursor": 10, "inhibitor": 100, "co-reactant": 100}}, "surfaces": {"Cu(111)": {"is": "bare Cu(111)", "work_function_eV": {"r²SCAN+rVV10": 4.93}}, "SiO₂": {"is": "amorphous SiO₂ with 4.1 OH per nm²", "note": "This is one patch of 1.5 nm² of one glass, whose sites differ from each other and from other patches'. It has strained small rings, and hollows about 5 Å deep.", "its_form_here": "These are the values of another form of the surface, 0.02 eV below the prepared one in r²SCAN+rVV10, to which it relaxed once a molecule was taken off.", "slab's_band_edges_from_the_vacuum_eV": {"r²SCAN+rVV10": {"highest_filled": -7.92, "lowest_empty": -1.73}, "HSE06-D3(BJ)": {"highest_filled": -8.87, "lowest_empty": -1.55}}}}, "precursor_on_the_clean_surfaces": {"Cu(111)": {"cell": "0.88 nm², 64 atoms before the gas, 4×4 k-points and 540 eV", "whole_molecule": {"held_by": "no bond or hydrogen bond, going by distances", "shortest_distances_Å": {"its N to the face's Cu": 3.08}, "bader_charge_of_the_bound_molecule_e": -0.1, "binding_energy_eV": {"r²SCAN+rVV10": -0.8, "rev-vdW-DF2": -0.54, "optB88-vdW": -0.74, "spread": "0.26 eV (32%)"}, "vibrations": "calculated", "desorption": {"log10_prefactor_per_second_at_250_C": 17.4, "log10_rate_constant_per_second": {"r²SCAN+rVV10": [9.0, 10.7, 11.7], "rev-vdW-DF2": [12.2, "at once", "at once"], "optB88-vdW": [9.7, 11.2, 12.2], "spread": [3.2, null, null]}}}, "fastest_reaction_by_r²SCAN+rVV10_at_250_C": {"equation": "Si(NCO)₄ → Si(NCO)₃* + NCO*", "doubts": ["Some of these results are doubtful; see the notes after them."], "sort": "scission of its Si–NCO bond", "lengths_at_its_top_Å": {"Si–N, parting": 1.81}, "bader_charge_of_the_gas's_atoms_at_its_end_e": -0.8, "barrier_eV": {"r²SCAN+rVV10": 1.08, "rev-vdW-DF2": 1.13, "optB88-vdW": 1.21, "spread": "0.13 eV (12%)"}, "top_eV": {"r²SCAN+rVV10": 0.28, "rev-vdW-DF2": 0.59, "optB88-vdW": 0.46, "spread": "0.31 eV (111%)"}, "reaction_energy_eV": {"r²SCAN+rVV10": -1.02, "rev-vdW-DF2": -0.45, "optB88-vdW": -0.56, "spread": "0.57 eV (56%)"}, "vibrations": "calculated", "log10_prefactor_per_second_at_250_C": 11.4, "notes_on_the_results": {"doubts": ["Its saddle is DFT's version of a proposed path's top, and wasn't joined to the reactants and the product, so a higher one may lie on the way."]}}, "log10_rate_of_the_fastest_reaction_per_site_per_second": {"r²SCAN+rVV10": [-5.7, -5.2, -6.4], "rev-vdW-DF2": [-9.7, -10.3, -11.0], "optB88-vdW": [-8.3, -9.2, -10.0], "spread": [4.0, 5.1, 4.6]}}, "SiO₂": {"cell": "1.45 nm², 101 atoms before the gas, 1×1 k-points and 540 eV", "whole_molecule": {"held_by": "2 hydrogen bonds between its O and the face's H", "shortest_distances_Å": {"its O to the face's H": 1.94}, "bader_charge_of_the_bound_molecule_e": 0.0, "binding_energy_eV": {"r²SCAN+rVV10": -1.14, "rev-vdW-DF2": -0.95, "optB88-vdW": -1.31, "HSE06-D3(BJ)": -1.2, "ωB97M-V": -1.2, "spread": "0.36 eV (32%)"}, "vibrations": "calculated", "desorption": {"log10_prefactor_per_second_at_250_C": 19.9, "log10_rate_constant_per_second": {"r²SCAN+rVV10": [7.5, 9.9, 11.5], "rev-vdW-DF2": [9.8, 11.8, 13.1], "optB88-vdW": [5.5, 8.2, 10.1], "HSE06-D3(BJ)": [6.9, 9.4, 11.0], "ωB97M-V": [6.9, 9.4, 11.0], "spread": [4.3, 3.6, 3.0]}}}, "fastest_reaction_by_r²SCAN+rVV10_at_250_C": {"equation": "O–H* + Si(NCO)₄ → O–Si(NCO)₃* + HNCO", "sort": "exchange of its NCO with the face's O–H", "lengths_at_its_top_Å": {"O–H, parting": 1.14, "Si–N, parting": 1.82, "H–N, forming": 1.34, "Si–O, forming": 1.8}, "barrier_eV": {"r²SCAN+rVV10": 1.37, "rev-vdW-DF2": 1.27, "optB88-vdW": 1.5, "HSE06-D3(BJ)": 1.44, "ωB97M-V": 1.57, "spread": "0.30 eV (22%)"}, "top_eV": {"r²SCAN+rVV10": 0.23, "rev-vdW-DF2": 0.32, "optB88-vdW": 0.18, "HSE06-D3(BJ)": 0.24, "ωB97M-V": 0.37, "spread": "0.19 eV (83%)"}, "reaction_energy_with_the_by_product_in_the_gas_eV": {"r²SCAN+rVV10": -0.47, "rev-vdW-DF2": -0.39, "optB88-vdW": -0.56, "HSE06-D3(BJ)": -0.48, "ωB97M-V": -0.51, "spread": "0.17 eV (36%)"}, "desorption_barrier_of_the_by_product_eV": {"r²SCAN+rVV10": 0.59, "rev-vdW-DF2": 0.52, "optB88-vdW": 0.6, "HSE06-D3(BJ)": 0.58, "ωB97M-V": 0.55, "spread": "0.08 eV (14%)"}, "vibrations": "calculated", "log10_prefactor_per_second_at_250_C": 12.1}, "log10_rate_of_the_fastest_reaction_per_site_per_second": {"r²SCAN+rVV10": [-5.6, -5.3, -5.0], "rev-vdW-DF2": [-6.7, -6.2, -5.8], "optB88-vdW": [-5.1, -4.8, -4.7], "HSE06-D3(BJ)": [-5.8, -5.4, -5.1], "ωB97M-V": [-7.3, -6.7, -6.2], "spread": [2.2, 1.9, 1.5]}}}, "inhibitor_on_the_clean_surfaces": {"Cu(111)": {"cell": "0.88 nm², 64 atoms before the gas, 4×4 k-points and 510 eV", "whole_molecule": {"held_by": "no bond or hydrogen bond, going by distances", "shortest_distances_Å": {"its N to the face's Cu": 2.36}, "its_most_stretched_bond": "Si–N, by 4%", "bader_charge_of_the_bound_molecule_e": 0.0, "binding_energy_eV": {"r²SCAN+rVV10": -0.93, "rev-vdW-DF2": -0.66, "optB88-vdW": -0.81, "spread": "0.27 eV (29%)"}, "vibrations": "calculated", "desorption": {"log10_prefactor_per_second_at_250_C": 18.0, "log10_rate_constant_per_second": {"r²SCAN+rVV10": [7.8, 9.7, 11.0], "rev-vdW-DF2": [11.0, 12.4, "at once"], "optB88-vdW": [9.2, 10.9, 12.0], "spread": [3.2, 2.7, null]}}}, "fastest_reaction_by_r²SCAN+rVV10_at_250_C": {"equation": "SiMe₃(NMe₂) → C₅H₁₄NSi* + H*, by C–H scission", "doubts": ["Some of these results are doubtful; see the notes after them."], "sort": "scission of one of its C–H bonds", "lengths_at_its_top_Å": {"C–H, parting": 2.1}, "bader_charge_of_the_gas's_atoms_at_its_end_e": -0.26, "barrier_eV": {"r²SCAN+rVV10": 0.96, "rev-vdW-DF2": 0.87, "optB88-vdW": 0.94, "spread": "0.09 eV (9%)"}, "top_eV": {"r²SCAN+rVV10": 0.03, "rev-vdW-DF2": 0.21, "optB88-vdW": 0.13, "spread": "0.18 eV"}, "reaction_energy_eV": {"r²SCAN+rVV10": -0.37, "rev-vdW-DF2": -0.09, "optB88-vdW": -0.17, "spread": "0.28 eV (76%)"}, "vibrations": "calculated", "log10_prefactor_per_second_at_250_C": 13.2, "notes_on_the_results": {"doubts": ["By r²SCAN+rVV10 at 250 °C its H could return within a second, so its rate holds only if that H is carried off."]}}, "log10_rate_of_the_fastest_reaction_per_site_per_second": {"r²SCAN+rVV10": [0.8, 0.7, 0.7], "rev-vdW-DF2": [-1.3, -1.0, -0.8], "optB88-vdW": [-0.3, -0.2, -0.1], "spread": [2.1, 1.7, 1.5]}, "other_reactions": [{"equation": "SiMe₃(NMe₂) → SiMe₃* + NMe₂*", "r²SCAN+rVV10": {"top_eV": 0.87, "reaction_energy_eV": -0.45}}]}, "SiO₂": {"cell": "1.45 nm², 101 atoms before the gas, 1×1 k-points and 540 eV", "whole_molecule": {"held_by": "1 hydrogen bond between its N and the face's H", "shortest_distances_Å": {"its N to the face's H": 1.61}, "its_most_stretched_bond": "Si–N, by 3%", "bader_charge_of_the_bound_molecule_e": 0.12, "binding_energy_eV": {"r²SCAN+rVV10": -1.08, "rev-vdW-DF2": -1.06, "optB88-vdW": -1.3, "HSE06-D3(BJ)": -1.18, "ωB97M-V": -1.06, "spread": "0.24 eV (22%)"}, "vibrations": "calculated", "desorption": {"log10_prefactor_per_second_at_250_C": 18.4, "log10_rate_constant_per_second": {"r²SCAN+rVV10": [6.5, 8.8, 10.3], "rev-vdW-DF2": [6.8, 9.0, 10.5], "optB88-vdW": [4.0, 6.7, 8.6], "HSE06-D3(BJ)": [5.4, 7.9, 9.6], "ωB97M-V": [6.9, 9.1, 10.6], "spread": [2.9, 2.4, 2.0]}}}, "fastest_reaction_by_r²SCAN+rVV10_at_250_C": {"equation": "O–H* + SiMe₃(NMe₂) → O–SiMe₃* + HNMe₂", "doubts": ["Some of these results are doubtful; see the notes after them."], "sort": "exchange of its NMe₂ with the face's O–H", "lengths_at_its_top_Å": {"O–H, parting": 2.16, "H–N, forming": 1.02, "Si–O, forming": 1.93}, "barrier_eV": {"r²SCAN+rVV10": 0.45, "rev-vdW-DF2": 0.48, "optB88-vdW": 0.43, "HSE06-D3(BJ)": 0.54, "ωB97M-V": 0.38, "spread": "0.16 eV (36%)"}, "top_eV": {"r²SCAN+rVV10": -0.64, "rev-vdW-DF2": -0.59, "optB88-vdW": -0.87, "HSE06-D3(BJ)": -0.64, "ωB97M-V": -0.68, "spread": "0.28 eV (44%)"}, "reaction_energy_with_the_by_product_in_the_gas_eV": {"r²SCAN+rVV10": -0.99, "rev-vdW-DF2": -0.92, "optB88-vdW": -1.02, "HSE06-D3(BJ)": -1.01, "ωB97M-V": -1.0, "spread": "0.10 eV (10%)"}, "desorption_barrier_of_the_by_product_eV": {"r²SCAN+rVV10": 0.51, "rev-vdW-DF2": 0.47, "optB88-vdW": 0.66, "HSE06-D3(BJ)": 0.54, "ωB97M-V": 0.54, "spread": "0.19 eV (37%)"}, "vibrations": "calculated", "log10_prefactor_per_second_at_250_C": 12.1, "notes_on_the_results": {"doubts": ["An approximate top stands in for its transition state, so its rate is rough.", "Its top is a saddle that a separate search of ours found, and wasn't converged again here."]}}, "log10_rate_of_the_fastest_reaction_per_site_per_second": {"r²SCAN+rVV10": [4.4, 3.3, 2.6], "rev-vdW-DF2": [3.8, 2.8, 2.2], "optB88-vdW": [5.2, 5.1, 4.4], "HSE06-D3(BJ)": [4.1, 3.3, 2.6], "ωB97M-V": [4.8, 3.7, 2.9], "spread": [1.4, 2.3, 2.2]}}}, "inhibitor_layers": {"Cu(111)": {"form": "a layer of SiC₅H₁₄N from SiMe₃(NMe₂), held by C–Cu bonds (SiMe₃(NMe₂) → SiC₅H₁₄N* + ½ H₂)", "height_Å": 6.2, "bonds_to_the_face": {"C–Cu": {"for_each_molecule": 1.5, "mean_Å": 2.17}, "N–Cu": {"for_each_molecule": 0.2, "mean_Å": 2.19}}, "share_of_the_face_hidden_from_above": 0.98, "widest_opening_from_above_Å": 0.5, "widest_opening_with_one_missing_Å": 5.2, "energy_of_adding_the_first_eV": {"r²SCAN+rVV10": -0.1, "rev-vdW-DF2": 0.21, "optB88-vdW": 0.15, "spread": "0.31 eV (310%)"}, "notes_on_the_results": {"doubts": ["By r²SCAN+rVV10 this form wouldn't be taken up in 100 s at 100 Pa and then stay for a second, between 100 and 300 °C, so the layer may not form.", "At 200 °C, with the inhibitor at 100 Pa and what it gives off at 0.1 Pa, this layer's free energy is about 2.2 eV a cell above that of the clean face, by r²SCAN+rVV10 and a lone molecule's thermal terms. So it would fill only with more of the inhibitor, or less of that gas."]}}, "SiO₂": {"form": "a layer of SiC₃H₉ from SiMe₃(NMe₂), held by Si–O bonds, in place of some of the face's H (SiMe₃(NMe₂) + H* → SiC₃H₉* + C₂H₇N)", "molecules_in_the_cell": 4, "molecules_per_nm2": 2.8, "height_Å": 3.1, "bonds_to_the_face": {"Si–O": {"for_each_molecule": 1.0, "mean_Å": 1.67}}, "share_of_the_face_hidden_from_above": 0.79, "widest_opening_from_above_Å": 3.2, "widest_opening_with_one_missing_Å": 5.1, "face's_protons_left_in_the_cell": {"O–H": 2}, "energy_of_adding_the_first_eV": {"r²SCAN+rVV10": -1.06, "rev-vdW-DF2": -0.97, "optB88-vdW": -1.11, "HSE06-D3(BJ)": -1.12, "ωB97M-V": -1.06, "spread": "0.15 eV (14%)"}, "loss_by_heat": {"equation": "C₃H₉OSi* + H* → C₃H₁₀OSi", "doubts": ["Some of these results are doubtful; see the notes after them."], "top_eV": {"r²SCAN+rVV10": 1.49, "rev-vdW-DF2": 1.39, "optB88-vdW": 1.46, "HSE06-D3(BJ)": 1.59, "ωB97M-V": 1.52, "spread": "0.20 eV (13%)"}, "reaction_energy_with_the_by_product_in_the_gas_eV": {"r²SCAN+rVV10": 2.16, "rev-vdW-DF2": 1.95, "optB88-vdW": 2.21, "HSE06-D3(BJ)": 2.31, "ωB97M-V": 2.17, "spread": "0.36 eV (17%)"}, "vibrations": "calculated and estimated", "log10_rate_per_molecule_per_second": {"r²SCAN+rVV10": [-5.6, -1.4, 1.1], "rev-vdW-DF2": [-3.7, -0.4, 1.9], "optB88-vdW": [-6.0, -1.5, 1.2], "HSE06-D3(BJ)": [-7.2, -2.5, 0.2], "ωB97M-V": [-5.7, -1.7, 0.8], "spread": [3.5, 2.1, 1.7]}, "notes_on_the_results": {"doubts": ["Its top has no imaginary vibration among the atoms that were moved, so it's very flat, or needs more of the face to move.", "A path with a saddle 0.28 eV lower was passed over, for its poorer product or its other stages.", "The step C₃H₉OSi* + H* → C₃H₁₀OSi uses up a cell's 2 remaining acidic H, so by itself it can take at most 2 of its 4 molecules, and only thins the layer.", "The layer is crowded, in that its weakest molecule gains 0.4 eV less than a lone one in r²SCAN+rVV10. Any one molecule's loss can relieve that, so a fast loss may only thin the layer."]}}, "loss_by_H₂O": {"equation": "C₃H₉Si* + H₂O → C₃H₁₀OSi + H*", "doubts": ["Some of these results are doubtful; see the notes after them."], "top_eV": {"rev-vdW-DF2": 1.15, "HSE06-D3(BJ)": 1.27, "ωB97M-V": 1.22}, "reaction_energy_with_the_by_product_in_the_gas_eV": {"rev-vdW-DF2": 0.29, "optB88-vdW": 0.51, "HSE06-D3(BJ)": 0.46, "ωB97M-V": 0.45}, "vibrations": "calculated", "log10_rate_per_molecule_per_second": {"rev-vdW-DF2": [-12.5, -9.8], "HSE06-D3(BJ)": [-14.0, -11.0, -9.0], "ωB97M-V": [-13.4, -10.5, -8.6]}, "notes_on_the_results": {"doubts": ["The layer is crowded, in that its weakest molecule gains 0.4 eV less than a lone one in r²SCAN+rVV10. Any one molecule's loss can relieve that, so a fast loss may only thin the layer."]}}}}, "precursor_on_a_full_layer": {"Cu(111)": "It wasn't calculated, since this layer isn't shown to stay at any of these temperatures, by any of the methods.", "SiO₂": {"note": "These take the layer as given, though r²SCAN+rVV10 doesn't show it to stay at 350 °C.", "cell": "1.45 nm², with 149 atoms in the slab and its layer, 1×1 k-points and a cutoff of 540 eV", "whole_molecule": {"held_by": "hydrogen bonding of its O to the face's H", "shortest_distances_Å": {"its O to the face's H": 2.06}, "height_of_its_Si_above_the_undisturbed_layer's_highest_heavy_atom_Å": 0.3, "bader_charge_of_the_bound_molecule_e": -0.03, "binding_energy_eV": {"r²SCAN+rVV10": -0.79, "rev-vdW-DF2": -0.6, "optB88-vdW": -0.97, "HSE06-D3(BJ)": -0.77, "ωB97M-V": -0.87, "spread": "0.37 eV (47%)"}, "vibrations": "estimated", "desorption": {"log10_prefactor_per_second_at_250_C": 17.8, "log10_rate_constant_per_second": {"r²SCAN+rVV10": [9.7, 11.3, 12.3], "rev-vdW-DF2": [12.0, "at once", "at once"], "optB88-vdW": [7.5, 9.5, 10.8], "HSE06-D3(BJ)": [9.9, 11.5, 12.5], "ωB97M-V": [8.7, 10.5, 11.6], "spread": [4.5, null, null]}}}, "log10_rate_of_the_fastest_reaction_per_site_per_second": {"r²SCAN+rVV10": [-26.0, -21.9, -19.1], "rev-vdW-DF2": [-27.4, -23.1, -20.1], "optB88-vdW": [-23.6, -20.0, -17.5], "HSE06-D3(BJ)": [-27.4, -23.1, -20.1], "ωB97M-V": [-24.1, -20.4, -17.9], "spread": [3.8, 3.1, 2.6]}, "other_reactions": [{"equation": "O–H* + Si(NCO)₄ → O–Si(NCO)₃* + HNCO", "r²SCAN+rVV10": {"top_eV": 1.9}}]}}, "precursor_on_a_layer_with_one_molecule_missing": {"Cu(111)": "It wasn't calculated, since this layer isn't shown to stay at any of these temperatures, by any of the methods.", "SiO₂": {"note": "These take the layer as given, though r²SCAN+rVV10 doesn't show it to stay at 350 °C.", "cell": "1.45 nm², with 137 atoms in the slab and its layer, 1×1 k-points and a cutoff of 540 eV", "whole_molecule": {"held_by": "hydrogen bonding of its O to the face's H", "shortest_distances_Å": {"its O to the face's H": 1.93}, "height_of_its_Si_above_the_undisturbed_layer's_highest_heavy_atom_Å": 0.3, "bader_charge_of_the_bound_molecule_e": -0.03, "binding_energy_eV": {"r²SCAN+rVV10": -0.92, "rev-vdW-DF2": -0.74, "optB88-vdW": -1.1, "HSE06-D3(BJ)": -0.92, "ωB97M-V": -0.97, "spread": "0.36 eV (39%)"}, "vibrations": "estimated", "desorption": {"log10_prefactor_per_second_at_250_C": 17.8, "log10_rate_constant_per_second": {"r²SCAN+rVV10": [8.2, 10.0, 11.3], "rev-vdW-DF2": [10.3, 11.8, 12.7], "optB88-vdW": [6.0, 8.3, 9.8], "HSE06-D3(BJ)": [8.1, 10.0, 11.2], "ωB97M-V": [7.5, 9.5, 10.8], "spread": [4.3, 3.5, 2.9]}}}, "fastest_reaction_by_r²SCAN+rVV10_at_250_C": {"equation": "O–H* + Si(NCO)₄ → O–Si(NCO)₃* + HNCO", "sort": "exchange of its NCO with the face's O–H", "lengths_at_its_top_Å": {"O–H, parting": 1.21, "Si–N, parting": 1.94, "H–N, forming": 1.29, "Si–O, forming": 1.79}, "barrier_eV": {"r²SCAN+rVV10": 1.65, "rev-vdW-DF2": 1.58, "optB88-vdW": 1.65, "HSE06-D3(BJ)": 1.69, "ωB97M-V": 1.77, "spread": "0.19 eV (12%)"}, "top_eV": {"r²SCAN+rVV10": 0.73, "rev-vdW-DF2": 0.84, "optB88-vdW": 0.55, "HSE06-D3(BJ)": 0.77, "ωB97M-V": 0.8, "spread": "0.29 eV (40%)"}, "reaction_energy_with_the_by_product_in_the_gas_eV": {"r²SCAN+rVV10": -0.44, "rev-vdW-DF2": -0.27, "optB88-vdW": -0.53, "HSE06-D3(BJ)": -0.43, "ωB97M-V": -0.51, "spread": "0.26 eV (59%)"}, "desorption_barrier_of_the_by_product_eV": {"r²SCAN+rVV10": 0.48, "rev-vdW-DF2": 0.39, "optB88-vdW": 0.51, "HSE06-D3(BJ)": 0.43, "ωB97M-V": 0.46, "spread": "0.12 eV (25%)"}, "vibrations": "calculated and estimated", "log10_prefactor_per_second_at_250_C": 11.1}, "log10_rate_of_the_fastest_reaction_per_site_per_second": {"r²SCAN+rVV10": [-10.8, -9.3, -8.2], "rev-vdW-DF2": [-12.1, -10.3, -9.1], "optB88-vdW": [-8.6, -7.5, -6.7], "HSE06-D3(BJ)": [-11.3, -9.6, -8.5], "ωB97M-V": [-11.6, -9.9, -8.7], "spread": [3.5, 2.8, 2.4]}, "other_reactions": [{"equation": "O–[C₃H₉Si]* + Si(NCO)₄ → O–Si(NCO)₃* + [C₃H₉Si]NCO, where the inhibitor's group is in square brackets", "r²SCAN+rVV10": {"top_eV": 1.55, "reaction_energy_with_the_by_product_in_the_gas_eV": -0.17}}]}}, "comparison": {"about": "These are calculated steps on ideal slabs, and no forecast of whether or where a film grows, even where the methods agree. A rule that we built on such steps called 22 of 50 published cases of selective deposition rightly (44%), where always saying “no selectivity” gets 25. What follows comes from the same states as the rates above. The precursor's uptake is how often an empty site gains it for at least a second. Where the bound molecule stays that long, every collision is assumed to count, less any that a calculated saddle before that state turns back. Otherwise it's the collisions times the chance of its likeliest reaction that leaves its central atom there. It has a range where a product can fall back or carry that atom off, or where the whole molecule, if it ignored its neighbours, would fill most sites but leaves within a second, as the further step that uses that state up takes a second or no time. Where r²SCAN+rVV10 has a by-product leave within that second, its calculated exit is the further step, and gives no range. By our own criterion the inhibitor stays where a lone molecule takes the layer's form within 100 s at 100 Pa, and then can't return to the gas within a second. A form that loses an H to a metal, or an acidic one to a bare metallic nitride's N or a metal's adsorbed O (whose hop to the metal is assumed), stays instead unless it's over 0.2 eV uphill in free energy, with that H adsorbed or gone as H₂ at 0.1 Pa, and always where we lack the H's energy. The layer is then taken to be complete, unless heat removes one of its molecules, or takes one over the top of a scission on a metal (other than a β hydrogen's), within a second, which may only thin it, and the precursor then has no rate. Nor has it where a form that wouldn't last crosses such a top, or loses one of two fragments other than H, sooner than it returns to the gas. Otherwise, where no form stays the surface is taken to be clean, though a few molecules may still break there, and where only another form does, whose layer wasn't calculated, the precursor has no rate. A layer is full by our own cut-off on what a further molecule gains, and a missing molecule's site is as it was before the inhibitor came. Further bonds, cross-links and reactions of a molecule's leftover ligands are left out, and only a few sorts of loss were searched. A form that has given off a by-product is assumed not to return, though on a hydroxylated oxide it might, by taking a neighbouring OH's proton.", "the_inhibitor's_fate": {"Cu(111)": {"r²SCAN+rVV10": ["doesn't stay", "doesn't stay", "doesn't stay"], "rev-vdW-DF2": ["doesn't stay", "doesn't stay", "doesn't stay"], "optB88-vdW": ["doesn't stay", "doesn't stay", "doesn't stay"]}, "SiO₂": {"r²SCAN+rVV10": ["stays", "stays", "is thinned by heat"], "rev-vdW-DF2": ["stays", "stays", "is thinned by heat"], "optB88-vdW": ["stays", "stays", "is thinned by heat"], "HSE06-D3(BJ)": ["stays", "stays", "is thinned by heat"], "ωB97M-V": ["stays", "stays", "is thinned by heat"]}}, "log10_of_the_precursor's_uptake_on_Cu(111)_over_that_on_SiO₂": {"without the inhibitor": {"r²SCAN+rVV10": [-0.1, 0.1, "-1.3 to 0.5"], "rev-vdW-DF2": [-2.9, "-4.2 to -1.8", "-5.2 to -1.3"], "optB88-vdW": [-3.2, "-4.4 to -2.0", "-5.4 to -1.4"], "spread": [3.1, 4.5, 4.1]}}, "at_250_C": {"the inhibitor": "By r²SCAN+rVV10, on Cu(111) the inhibitor doesn't stay, and on SiO₂ it stays. On SiO₂ the inhibitor's own barrier is rough, as its top is no saddle. On SiO₂ heat removes a better-held molecule of the layer in very roughly 10^1 s (C₃H₉OSi* + H* → C₃H₁₀OSi, +2.2 eV), but that uses up the acidic H, and so only thins it. What that leaves can differ from the calculated gap. On SiO₂ one more molecule would still lower the free energy, by about 0.5 eV. On SiO₂ our full layer is denser than most measured trimethylsilyl layers on silica, so a real one may block far less. The film's own surface is like SiO₂, so in this model further doses of the inhibitor would fare on the film as they do there.", "without the inhibitor": "By r²SCAN+rVV10, on Cu(111) the precursor is taken up by reacting (Si(NCO)₄ → Si(NCO)₃* + NCO*), at about 10^-5 s⁻¹. On Cu(111) part of that reaction's way has no calculated top, so the rate may be too high. On SiO₂ the precursor is taken up by reacting (O–H* + Si(NCO)₄ → O–Si(NCO)₃* + HNCO), at about 10^-5 s⁻¹. Its calculated uptake is within tenfold on the two by r²SCAN+rVV10, but at least tenfold faster on SiO₂ by rev-vdW-DF2 and optB88-vdW. It's under 10^-4 s⁻¹ on both by all 3 methods."}}, "run_times": {"about": "Measured hours of all the calculations that this pair draws on, most of which other records share. A card is a GPU.", "programs": ["dft", "dft", "PET-MAD-S 1.6.0", "simple-dftd3 1.7"], "r²SCAN+rVV10": {"core_hours": 1109.46}, "rev-vdW-DF2": {"core_hours": 70.55}, "optB88-vdW": {"core_hours": 53.84}, "HSE06-D3(BJ)": {"core_hours": 27.49, "card_hours": 0.13}, "ωB97M-V": {"core_hours": 201.04, "card_hours": 0.24}, "searches, and other runs": {"core_hours": 332.08, "card_hours": 0.16}}}